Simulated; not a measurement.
{"formula": "MgGe2O5", "space_group": "P-1", "property": "point defect", "of": {"defect": "Ge on Mg's site"}, "method": {"name": "r²SCAN supercell at one k-point, searched from several starting structures in PBEsol, relaxed in VASP, given its energies by single points in our DFT code, corrected for its size, and set against HSE06's band edges", "program": "VASP 6.6.1 for the supercells' structures, with our DFT code for their energies, our DFT code for the band edges and the permittivity, and pydefect 0.10.1 for the correction", "known_error": "This sort of defect wasn't checked systematically, but donors' levels deeper than 0.1 eV were 0.4 eV from measured ones on average, and anion vacancies' 0.6 eV; formation energies were 0.5 eV off for Schottky and Frenkel pairs, nearly all in halides, and a like calculation of neutral oxygen vacancies was 0.8 eV off. All those tests but the oxygen vacancies' had VASP's energies for the supercells, and not our DFT code's. The cells weren't relaxed again in our DFT code, which would usually change the energies only slightly. A capture's relaxation and emission peak are more sensitive to that."}, "notes": ["Charges from +2 to 0 were calculated, in a supercell of 80 atoms whose images lie 9.6 Å apart. There, at one mean-value k-point, away from Γ, VASP relaxed eleven defect structures with PBEsol, and then, with r²SCAN, the best at each charge that the defect held. A relaxation stops, often at its first step in the second functional, once it is predicted to gain under 4 meV more in the first or 8 meV in the second, and that gain is counted. One that runs out of steps may have up to 50 meV left. The size correction (after Kumagai and Oba) uses a static permittivity of 10.5 to 12.9 by axis.", "The remaining notes are on the crystal's structure and ground state.", "The gap in r²SCAN is typically 20 to 30% too narrow, by our tests."], "caution": "Some of these results are doubtful; see the notes after them.", "structure": {"cell": {"a": 5.081, "b": 5.491, "c": 6.727, "alpha": 105.87, "beta": 97.64, "gamma": 111.55}, "sites": [["Mg", "2i", 0.3628, 0.7321, 0.2604], ["Ge", "1a", 0, 0, 0], ["Ge", "1b", 0, 0, 0.5], ["Ge", "2i", 0.3083, 0.678, 0.7593], ["O", "2i", 0.0087, 0.356, 0.1507], ["O", "2i", 0.1215, 0.9542, 0.2504], ["O", "2i", 0.2847, 0.8559, 0.5776], ["O", "2i", 0.3122, 0.359, 0.6218], ["O", "2i", 0.408, 0.1965, 0.0045]], "relaxed_in": "r²SCAN", "starting_structure": "a guess, made by putting other elements into another crystal's structure, and relaxing or resizing it with learned potentials"}, "values": {"host_band_gap_eV": 4.66, "stable_charges": [2, 0], "further_charges_may_be_stable": true, "transition_levels": [{"charges": "+2/0", "above_valence_band_eV": 3.26, "below_conduction_band_eV": 1.4}], "formation_energy_with_fermi_level_at_valence_band_top_eV": {"+2": -4.54, "+1": -1.07, "0": 1.98}, "formation_energy_with_fermi_level_in_mid_gap_eV": 0.13, "growth_for_these_energies": {"favours_the_defect": "most", "chemical_potentials_from_elements_at_0_K_eV": {"Ge": 0.0, "Mg": -3.58}, "in_equilibrium_with": ["the phases into which the crystal would decompose, in its place", "elemental Ge", "solid GeO₂ from the Materials Project", "solid MgGeO₃ from the Materials Project"]}, "opposite_growth": {"chemical_potentials_from_elements_at_0_K_eV": {"Ge": -3.25, "Mg": -5.2}, "in_equilibrium_with": ["the phases into which the crystal would decompose, in its place", "O₂ gas at 1000 K and 1 bar", "solid GeO₂ from the Materials Project", "solid MgGeO₃ from the Materials Project"], "adds_to_formation_energy_eV": 1.63}, "capture_of_a_carrier": {"charge_before": 0, "captures": "hole", "zero_phonon_line_eV": 3.05, "relaxation_energy_eV": 1.31, "mean_phonon_energy_meV": 59, "huang_rhys_factor": 22.2, "classical_barrier_to_nonradiative_capture_eV": 0.58, "emission_peak_if_radiative_eV": 1.75, "emission_width_at_300_K_eV": 0.72}}, "ground_state": {"method": "r²SCAN", "program": "our DFT code", "energy_above_hull_meV_per_atom": 33, "magnetic_order": "none"}, "notes_on_the_results": {"notes": ["Aligned by the mean electrostatic potential, HSE06's valence-band top lies 0.89 eV below r²SCAN's, and its conduction-band bottom 0.30 eV above r²SCAN's, whose gap is 3.48 eV with the supercell's settings. Unless it is said below, a deep level stays put while those edges move, so its depth changes by that edge's shift.", "The formation energies and levels are from single points in our DFT code with r²SCAN, at the same k-point, on the structures that VASP relaxed: the perfect cell's and the defect's at charges of +2, +1 and 0. The elements' energies are our DFT code's too, as the chemical potentials are. The structures, the spins, the orbitals that decide which states count and the relaxation that follows a capture are VASP's. So are r²SCAN's own gap and band edges above, and the energy by which the perfect crystal traps a carrier, which therefore compares only roughly with the energies here.", "The level (+2/0) takes more than one electron at once (negative U), and there the charge +1 lies 0.20 eV higher.", "At a charge of +2, it has 6 O at 1.89 to 2.07 Å, where Mg had 6 O at 2.02 to 2.30 Å. At a charge of 0, it has 6 O at 2.06 to 2.46 Å, where Mg had 6 O at 2.02 to 2.30 Å.", "These energies put the crystal 33 meV per atom above its competing phases of other formulas, so it is taken as level with them, which narrows the chemical potentials' range or fixes them.", "At a charge of 0 the defect can capture a hole from the valence-band top, which frees 3.05 eV. The atoms then move, by 2.7 amu^½ Å in mass-weighted distance, and give 1.31 eV to phonons, so the emission peaks at 1.75 eV. Of that relaxation, 0.39 eV is the correction for the cell's size, mostly for the ions' polarisation beyond it. The motion and its forces are only those within the cell. By the forces that set off that motion, the phonons' mean energy is 59 meV, and so the Huang–Rhys factor is 22. That makes the band 0.65 eV wide at half its height in the cold, and 0.72 eV at 300 K. The two states' parabolas cross 0.58 eV up, which is the classical barrier to capture without light. Any error in HSE06's gap passes into these energies. This capture is at the level (+1/0), 3.05 eV above the valence-band top and 1.61 eV below the conduction-band bottom. That isn't among the levels above, since the state at a charge of +1 misses being stable by 0.20 eV where it comes nearest. In that state, with one unpaired electron and 41% of the atoms' spin on one Ge, it has 6 O at 1.98 to 2.40 Å, where Mg had 6 O at 2.02 to 2.30 Å. Stiff modes rule the phonons' mean energy, so the Huang–Rhys factor is a lower bound. The hole is taken from its band's edge, though by this method it first traps itself in this crystal, by 0.91 eV, which would lower the zero-phonon line by as much. In our tests in GaN, this method's emission peaks were 0.15 to 0.9 eV too low.", "No run was made at a negative charge, since the search stops where PBEsol shows no level of the defect's own for more electrons, so such a state isn't ruled out.", "O₂ is taken as no richer than at 1000 K and 1 bar, and all else is at 0 K. With the Fermi level less than 2.27 eV above the valence-band top its energy is below zero, so it would form until it had pushed the Fermi level back.", "Only the nearest neighbours are listed, so longer bonds may be left out. HSE06 often makes so wide a gap too narrow, by a few tenths of an eV or, in the widest, by over 2 eV, so levels may lie further from one edge or both than is given, and one just inside the true gap may be missed. The edges' error also passes into the formation energies of charged states, and of those with a shallow or localised carrier.", "The remaining notes are on the crystal's structure and ground state.", "Learned potentials relaxed some other structures of this formula and put them higher, and DFT didn't calculate them, so one may still be lower."]}, "run_times": {"this_property": ["Our DFT code, r²SCAN single point (16 atoms, 60 k-points): 7 s on 4 vCPUs (AMD EPYC).", "Our DFT code, HSE06 single point with band energies (16 atoms, 48 k-points, bands at 1 k-point): 63 s on 16 vCPUs (AMD EPYC).", "Our DFT code, r²SCAN single point with band energies (16 atoms, 120 k-points, bands at 4 k-points): 7 s on 16 vCPUs (AMD EPYC).", "Our DFT code, r²SCAN DFPT Γ-point phonons, permittivity and Born charges with their ground state (16 atoms, 60 k-points, further k-points of its own for the field's response): 37 s on 16 vCPUs (AMD EPYC).", "pydefect, finite-size charge corrections, 10 runs: 2 to 3 s each on 4 vCPUs (AMD EPYC), summing to 23 s.", "Our DFT code, r²SCAN single point, 4 runs (80 atoms, 1 k-point): from 14 s (charged cell) to 34 s (spin-polarised, charged cell) on 4 vCPUs (Intel Xeon), summing to 82 s.", "Its runs, timed or not, include those on the perfect crystal, and any on an element, but not those behind its hull of competing phases."]}}